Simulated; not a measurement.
{"title": "The residual resistivity of NiSi2 (fluorite) with a long-range order of 0.50", "composition, at.%": {"Ni": 33.3, "Si": 66.7}, "the perfect crystal": "NiSi2 (fluorite), Fm-3m (225)", "series": ["The residual resistivity of NiSi2 (fluorite) as it loses its order", "The residual resistivity of silicides with a long-range order of about 0.5"], "method": "The Kubo–Greenwood formula, summed by our own script on the levels and velocities of plane-wave PAW DFT in VASP 6.6.1, in r²SCAN, PBEsol and LDA, all on structures that PBEsol relaxed at 400 eV on 2×2×2 k-points. Each method has one self-consistent run on each cell, on 8 other inequivalent k-points, at 400 eV, with a Gaussian smearing of 0.1 eV and the PBE PAW datasets Si and Ni. These cells have no spin, since PBEsol, begun with parallel moments, had kept none over 0.15 μB by the end of its relaxation, though its iterations can lose weak ones. A periodic cell conducts perfectly by itself, so each one's conductivity, as a mean over directions, was summed with an added scattering rate η of 0.1 to 0.5 eV (a Lorentzian's half width), and fitted to 1/(ρ + aη) + cη. The result is the cells' mean ρ, and the extrapolation is our own. The atoms are at rest, so it leaves out phonons, as well as grain boundaries, surfaces, spin–orbit coupling and localisation beyond the cell.", "structures found by": "Three supercells of different shapes each had 69 Ni and 138 Si sites. In each, 23 random atoms of each element swapped places. The long-range order is 1 less the shares of each element's sites that hold the other, so that 0 is random. Each cell was shaken and relaxed on the learned potential PET-MAD, and PBEsol then relaxed its atoms and its cell. The disorder is frozen in, and wasn't annealed. We didn't calculate whether the crystal would hold so much, or would hold it in this form, so a real film may instead have other defects, clusters or a second phase.", "our tests": "We compared about 680 of our results with about 3 defects for each 100 sites, in PBEsol, with the dilute limit by another method and program, which they needn't match exactly. In hosts with ample carriers, about 530 defects with no spin gave a median of 0.99 times that limit, with four fifths between 0.78 and 1.22 times, and all between 0.3 and 2.5. Another 70 weak scatterers, whose limit is under 5 µΩ·cm, gave 0.8 to 2.3 times, and 34 that were run with spin 0.2 to 1.9. In semimetals and other hosts with few carriers, 46 gave 0.1 to 3.3 times. That leaves out the cases that we call unresolved and ten whose guests lay in another place, and no larger amount was compared. The functionals share these errors, so their spread is no bound on them.", "lab check": "This method narrowly passed its lab check on crystals. r²SCAN (or PBEsol, for three with moments) was off by a factor of 1.32 on average, where our limit for passing is 1.35, against the measured residual resistivities of 21 crystals with 2 to 26% of vacancies or solutes. It gave 0.6 to 1.3 times the measured value, but 3.5 times for one nitride whose perfect crystal is unstable. It put in the right order all ten pairs that differ only in amount, and whose measured values differ by over 20%. None had interstitials or exchanged atoms, and none was of NiAl, TiN, Ru, Mo, Rh or Ir.", "doubts": ["Some of these results are doubtful; see the notes after them."], "results": {"r²SCAN": {"the residual resistivity, in µΩ·cm": 119, "the same from each cell alone, µΩ·cm": [113, 121, 122], "the same from η of 0.2 to 0.6 eV, µΩ·cm": 119, "the same for the perfect crystal, which should give zero, µΩ·cm": 1.5, "states at the Fermi level, per eV and atom": 0.32, "the perfect crystal's states there": 0.26, "energy over the perfect crystal, eV per atom": 0.234}, "PBEsol": {"the residual resistivity, in µΩ·cm": 110, "the same from each cell alone, µΩ·cm": [105, 111, 112], "the same from η of 0.2 to 0.6 eV, µΩ·cm": 110, "the same for the perfect crystal, which should give zero, µΩ·cm": 0.9, "states at the Fermi level, per eV and atom": 0.34, "the perfect crystal's states there": 0.31, "energy over the perfect crystal, eV per atom": 0.213}, "LDA": {"the residual resistivity, in µΩ·cm": 108, "the same from each cell alone, µΩ·cm": [104, 110, 111], "the same from η of 0.2 to 0.6 eV, µΩ·cm": 108, "the same for the perfect crystal, which should give zero, µΩ·cm": 0.8, "states at the Fermi level, per eV and atom": 0.34, "the perfect crystal's states there": 0.31, "energy over the perfect crystal, eV per atom": 0.22}}, "the methods' range, as % of their mean": 10, "each element's rough share of the states at the Fermi level within the atoms' spheres, in r²SCAN, %": {"Ni": 67, "Si": 33}, "the relaxed cells, in PBEsol": {"density, g/cm³": 4.7, "the perfect crystal's density, g/cm³": 4.87, "swelling over the perfect crystal with as many sites, % by volume (unsure by 0.5 points or more)": 3.7, "the largest principal strain of any cell against the perfect crystal, at equal volumes, % (unsure by up to 2 points)": 4.8, "rms move of the atoms from their sites, Å": 0.39, "shortest and typical distance from an atom of the first element to the nearest of the second, Å": {"Ni–Ni": [2.34, 2.5], "Ni–Si": [2.17, 2.26], "Si–Si": [2.29, 2.45]}}, "the first cell": {"vectors, Å": [[5.577, -8.139, 8.244], [-10.915, -8.044, -2.809], [8.192, -8.163, -10.901]], "atoms, Å": [["Si", 4.16, -12.25, -7.17], ["Si", 4.26, -12.74, -10.2], ["Si", 5.22, -10.52, -10.85], ["Si", 6.86, -9.28, -9.45], ["Si", -0.5, -15.71, -8.96], ["Si", 1.38, -17.72, -6.68], ["Si", 4.24, -14.82, -7.0], ["Si", 6.62, -12.53, -4.21], ["Si", 7.05, -12.25, -7.1], ["Si", -1.23, -17.35, -6.73], ["Si", -1.53, -17.92, -9.52], ["Si", 1.44, -15.05, -6.1], ["Si", 4.8, -17.49, -4.19], ["Si", 7.01, -14.96, -1.32], ["Si", 6.64, -15.17, -4.07], ["Si", 9.78, -12.03, -1.23], ["Si", 9.04, -12.28, -4.69], ["Si", 1.61, -17.49, -3.93], ["Si", 4.2, -6.66, -6.9], ["Si", 9.73, -14.61, -1.54], ["Si", 1.58, -20.34, -1.35], ["Si", 10.87, -12.82, -3.25], ["Si", 1.65, -20.2, -4.05], ["Si", 4.8, -17.62, -1.44], ["Si", -2.31, -13.75, -10.49], ["Si", -0.85, -12.25, -9.42], ["Si", 1.37, -9.45, -7.14], ["Si", 1.36, -12.22, -4.32], ["Si", 0.69, -13.83, -8.05], ["Si", 1.59, -12.01, -6.86], ["Si", 4.05, -9.61, -4.32], ["Si", 2.78, -11.03, -8.77], ["Si", 4.4, -9.31, -7.11], ["Si", -3.85, -14.85, -6.88], ["Si", -4.08, -15.07, -9.52], ["Si", -1.21, -12.51, -6.82], ["Si", 3.56, -13.2, -3.42], ["Si", 7.06, -9.42, -1.09], ["Si", 5.45, -11.02, -5.63], ["Si", 6.94, -9.5, -4.38], ["Si", -1.23, -14.81, -4.25], ["Si", 1.6, -17.47, -1.28], ["Si", 4.1, -14.84, 1.42], ["Si", 3.25, -16.16, -2.74], ["Si", 4.18, -14.65, -1.1], ["Si", 7.13, -12.11, 1.37], ["Si", 6.77, -12.3, -1.34], ["Si", -1.12, -17.59, -1.19], ["Si", 8.18, -10.92, -2.8], ["Si", -1.33, -17.57, -3.76], ["Si", 1.47, -14.94, -1.35], ["Si", 7.12, -14.89, 1.27], ["Si", -6.76, -12.09, -6.99], ["Si", 9.74, -12.19, 1.51], ["Si", -3.95, -12.12, -6.82], ["Si", -1.29, -9.44, -4.15], ["Si", -2.48, -10.76, -8.31], ["Si", -1.38, -9.27, -6.72], ["Si", 1.46, -6.93, -4.22], ["Si", -1.38, -12.02, -4.2], ["Si", 1.35, -9.59, -1.26], ["Si", 1.34, -9.48, -4.32], ["Si", 4.16, -6.9, -1.3], ["Si", 4.19, -6.92, -4.26], ["Si", -4.04, -12.18, -3.82], ["Si", -2.55, -15.9, -2.3], ["Si", -1.05, -14.79, -0.74], ["Si", 1.37, -12.22, 1.57], ["Si", -0.01, -13.41, -2.68], ["Si", 1.46, -12.21, -1.08], ["Si", 2.75, -10.88, -2.76], ["Si", 4.19, -9.79, -0.97], ["Si", -4.12, -14.39, -1.17], ["Si", 5.49, -8.41, -2.75], ["Si", -4.07, -14.88, -4.02], ["Si", -1.59, -12.05, -1.28], ["Si", 0.24, -16.53, 0.56], ["Si", 1.39, -14.82, 1.77], ["Si", 4.27, -12.18, 4.27], ["Si", 4.1, -12.02, 1.08], ["Si", 6.81, -9.38, 4.22], ["Si", 6.71, -9.43, 1.59], ["Si", 5.65, -13.5, 2.7], ["Si", 1.31, -3.85, -4.03], ["Si", -7.01, -9.35, -4.04], ["Si", -1.61, -17.42, 1.64], ["Si", -4.06, -6.72, -3.77], ["Si", -5.45, -10.71, -5.46], ["Si", -4.01, -9.31, -4.11], ["Si", -1.41, -6.98, -1.26], ["Si", -1.27, -6.77, -3.95], ["Si", 1.33, -3.9, -1.4], ["Si", -1.13, -9.39, 1.36], ["Si", -1.26, -9.54, -1.33], ["Si", 1.53, -6.92, 1.36], ["Si", 1.51, -6.99, -1.38], ["Si", -6.66, -12.15, -1.39], ["Si", 2.78, -5.43, -2.78], ["Si", -6.83, -12.14, -3.97], ["Si", -4.21, -9.57, -1.49], ["Si", -1.17, -12.39, 1.7], ["Si", 1.78, -9.62, 1.57], ["Si", 4.17, -6.61, 4.15], ["Si", 4.16, -7.02, 1.43], ["Si", -4.07, -11.86, 0.97], ["Si", -1.36, -14.77, 4.09], ["Si", 1.75, -12.27, 4.31], ["Si", 4.03, -9.39, 3.97], ["Si", -4.41, -14.81, 4.08], ["Si", -3.84, -14.72, 1.49], ["Si", 1.15, -1.27, -1.18], ["Si", -7.04, -6.84, -1.52], ["Si", -7.04, -9.39, -1.33], ["Si", -1.37, -3.92, 1.15], ["Si", -1.44, -3.92, -1.34], ["Si", -9.65, -9.36, -1.6], ["Si", -5.22, -8.66, 0.98], ["Si", 6.91, -14.96, -7.45], ["Si", -2.86, -8.21, 0.3], ["Si", 0.16, -5.49, -0.05], ["Si", 1.46, -4.07, 1.55], ["Si", -5.47, -13.06, 2.59], ["Si", 4.21, -20.14, -6.57], ["Si", -2.84, -10.61, 2.6], ["Si", -1.02, -9.49, 4.05], ["Si", 9.68, -14.7, -4.25], ["Si", 1.4, -6.7, 4.0], ["Si", -7.25, -11.79, 1.22], ["Si", 4.01, -17.4, -6.83], ["Si", 6.81, -20.54, -4.35], ["Si", 3.9, -9.05, -9.57], ["Si", 0.07, -11.05, 5.39], ["Si", 9.38, -17.32, -4.37], ["Si", 1.47, -22.67, -4.52], ["Si", 4.27, -20.3, -3.95], ["Si", 4.43, -8.59, 7.28], ["Si", -1.7, -14.95, -12.47], ["Si", 1.66, -12.67, -10.11], ["Ni", -0.35, -16.17, -11.17], ["Ni", 1.45, -14.95, -9.9], ["Ni", -5.37, -5.6, -0.74], ["Ni", 6.74, -9.5, -6.77], ["Ni", -0.14, -19.03, -7.88], ["Ni", 4.3, -15.07, -4.42], ["Ni", 2.46, -16.08, -7.84], ["Ni", 5.58, -13.42, -8.46], ["Ni", 8.16, -10.79, -8.45], ["Ni", 3.12, -18.71, -5.12], ["Ni", 5.77, -16.19, -5.94], ["Ni", 7.86, -13.9, -5.64], ["Ni", 5.84, -19.19, -2.73], ["Ni", 7.14, -17.38, -1.24], ["Ni", 8.43, -15.91, -2.84], ["Ni", -2.56, -16.18, -8.21], ["Ni", -0.99, -14.83, -6.76], ["Ni", 5.51, -7.76, -8.43], ["Ni", 0.04, -16.45, -5.11], ["Ni", 1.67, -14.66, -3.77], ["Ni", 3.96, -12.19, -1.32], ["Ni", 2.92, -13.36, -5.62], ["Ni", 0.27, -18.9, -2.56], ["Ni", 5.6, -13.7, -2.62], ["Ni", 5.52, -16.07, 0.13], ["Ni", 8.43, -13.44, -0.01], ["Ni", -3.75, -9.72, -6.69], ["Ni", -5.33, -13.5, -8.2], ["Ni", -2.8, -13.5, -5.35], ["Ni", 0.01, -10.82, -5.69], ["Ni", 2.83, -8.23, -5.71], ["Ni", 4.28, -9.45, 1.53], ["Ni", 2.59, -13.66, 0.21], ["Ni", 5.8, -10.89, 0.08], ["Ni", -1.16, -14.94, 1.58], ["Ni", 8.3, -10.77, 2.86], ["Ni", -2.65, -7.93, -5.29], ["Ni", -5.54, -13.61, -2.78], ["Ni", -4.09, -12.05, -1.35], ["Ni", -2.62, -10.67, -2.82], ["Ni", 0.12, -8.21, -2.74], ["Ni", -2.57, -13.38, 0.21], ["Ni", 1.54, -9.66, 4.23], ["Ni", 0.03, -10.9, 0.15], ["Ni", 2.79, -8.28, -0.06], ["Ni", -2.89, -16.16, 2.98], ["Ni", -3.89, -3.8, -1.49], ["Ni", 0.22, -13.47, 3.15], ["Ni", 3.21, -10.08, 6.14], ["Ni", 2.96, -11.13, 2.78], ["Ni", 5.65, -7.9, 2.97], ["Ni", -1.61, -11.96, 4.03], ["Ni", 5.52, -10.72, 5.56], ["Ni", -8.23, -10.82, -2.75], ["Ni", 3.99, -14.91, -9.51], ["Ni", -5.61, -8.16, -2.8], ["Ni", -3.79, -7.23, -1.45], ["Ni", -2.47, -5.48, -2.6], ["Ni", -5.68, -10.6, -0.03], ["Ni", -1.12, -6.92, 1.13], ["Ni", 9.47, -12.28, -6.94], ["Ni", 0.88, -17.49, -9.47], ["Ni", 7.09, -17.56, -4.25], ["Ni", 0.31, -8.26, 2.66], ["Ni", 1.85, -20.01, -6.67], ["Ni", 2.86, -5.51, 2.62], ["Ni", -2.93, -13.66, 5.44], ["Ni", 2.79, -7.86, 5.38], ["Ni", 12.32, -14.55, -4.05]]}, "notes_on_the_results": {"doubts": ["A cell changed its shape by 5%, which a film's surroundings might not allow.", "A relaxation stopped early, with forces of up to 0.12 eV/Å and pressures of up to 0.5 GPa."]}, "run_times": ["relaxations with the learned potential PET-MAD, and not DFT, 4 runs (207 atoms): 50 to 850 s each on 4 vCPUs (AMD EPYC, Intel Xeon).", "PBEsol test for moments, in VASP, 4 runs (207 atoms): 1,488 to 2,383 s each on 32 vCPUs (AMD EPYC, Intel Xeon).", "PBEsol relaxation, in VASP, 11 runs (207 atoms): 783 to 5,598 s each on 32 vCPUs (AMD EPYC, Intel Xeon).", "r²SCAN single point with optical matrix elements, in VASP, 6 runs (207 atoms): 1,593 to 3,951 s each on 32 vCPUs (AMD EPYC, Intel Xeon).", "PBEsol single point with optical matrix elements, in VASP, 6 runs (207 atoms): 1,306 to 3,393 s each on 32 vCPUs (AMD EPYC, Intel Xeon).", "LDA single point with optical matrix elements, in VASP, 6 runs (207 atoms): 1,118 to 2,727 s each on 32 vCPUs (AMD EPYC, Intel Xeon)."]}